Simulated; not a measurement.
{"formula": "Ni2FeO4", "space_group": "Fd-3m", "property": "orbital make-up of the electronic states", "method": {"name": "r²SCAN+U (U = 2.4 eV on Ni and 2.5 eV on Fe), with Löwdin's projections of the states", "program": "our DFT code", "known_error": "In our tests on eleven compounds of Cr to Ni, VASP's U, which acts on other orbitals than our DFT code's, gave the d states 1 to 9 points more of the valence edge, in one made the lowest empty state another band's, and moved the d states' centre up by up to 0.4 eV and the anion's p down by up to 0.6 in the five where those were compared, while another choice of orbitals often changes a share by 10 to 60% of itself."}, "notes": ["Our DFT code projects the states on free atoms' orbitals, made orthogonal by Löwdin's method, and our own script averages over energy, so counts and shares are approximate.", "A shell's centre is the mean energy of the middle 80% of its filled states, over all its element's atoms, and its marks are the means around their 10% and 90% points. Its count includes its share of the bonds, so a formally empty shell has one too.", "What a shell has below the lowest energy that is counted, as in the 2s bands of N, O and F, is left out, so its count can be short.", "Energies are from the Fermi level, and states are counted down to −12 eV. A shell may have gaps between its marks, so its centre is a mean and needn't be a level. Weight in a distant band can pull a mark far out, and the centre too.", "The U lowers the filled states of the shell that it acts on and raises the empty ones, so these figures depend on its size.", "Densities of states are of both spins, and are converged to about 5%, except beside narrow peaks and in dips. Those at the Fermi level are averaged over about 0.1 eV, so beside a steep edge they take in its tail.", "The rest of the states lies in shells that aren't named, such as most elements' outer s, or in no orbital, as between the atoms. Most metals' empty p shells aren't projected on, so their neighbours' counts and shares take in part of that weight.", "The remaining notes are on the crystal's structure and ground state.", "r²SCAN+U can choose the wrong magnetic order, or give one to a crystal that really has none."], "caution": "The crystal's structure or ground state is in some doubt; see the notes after the results.", "structure": {"origin_choice": 2, "cell": {"a": 8.258}, "sites": [["Ni", "16c", 0, 0, 0], ["Fe", "8b", 0.375, 0.375, 0.375], ["O", "32e", 0.2419, 0.2419, 0.2419]], "relaxed_in": "r²SCAN+U (U = 2.4 eV on Ni and 2.5 eV on Fe)", "starting_structure": "a calculated one from the Materials Project"}, "values": {"filled_shells": {"Ni 3d": {"electrons_per_atom": 8.1, "centre_eV": -3.01, "lower_mark_eV": -5.7, "upper_mark_eV": -1.2}, "Fe 3d": {"electrons_per_atom": 5.8, "centre_eV": -5.5, "lower_mark_eV": -7.1, "upper_mark_eV": -1.6}, "O 2p": {"electrons_per_atom": 5.1, "centre_eV": -3.63, "lower_mark_eV": -6.3, "upper_mark_eV": -1.1}}, "states_at_the_fermi_level_per_eV_per_atom": 0.37, "mean_states_per_eV_per_atom_in_ranges_from_the_fermi_level": {"−1.5 to 0 eV": 0.6, "−0.3 to 0 eV": 0.26, "0 to 0.3 eV": 0.42, "0 to 1.5 eV": 0.096}, "shares_at_the_fermi_level_percent": {"O 2p": 63, "Ni 3d": 28, "Fe 3d": 7, "the rest": 2}, "states_at_the_fermi_level_per_eV_per_atom_of_its_element": {"Ni 3d": 0.37, "Fe 3d": 0.18, "O 2p": 0.41}}, "ground_state": {"method": "r²SCAN+U", "program": "our DFT code", "energy_above_hull_meV_per_atom": 14, "magnetic_order": "ferrimagnetic"}, "notes_on_the_results": {"notes": ["Within 1.5 eV of the Fermi level the density of states, per eV and atom and averaged over about 0.1 eV, is highest (1.12) at −0.90 eV. Within 1.5 eV of the Fermi level it is lowest (0.000) at the upper end of that range.", "The remaining notes are on the crystal's structure and ground state.", "The Fe ions lie on a symmetry axis and, by a rough count from the net moment, may have their d level partly filled, and no run started from a Jahn–Teller distortion that alternates from ion to ion. So r²SCAN+U could have missed a gap that needs such a distortion, or an order of the orbitals or charges.", "The electrons with a U may settle in several states, and this is the lowest that a search found in this cell.", "The crystal comes out as a metal with its U, which suits insulators: a U favours moments, and an order of charges or orbitals that would open a gap can be missed."]}, "run_times": {"this_property": ["Our DFT code, r²SCAN+U single point with density of states (14 atoms, 8×8×8 k-mesh, 14×14×14 k-mesh for the density of states, spin-polarised): 20 s on 16 vCPUs (AMD EPYC)."]}}